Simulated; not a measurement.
{"formula": "SnSb2Te4", "space_group": "R-3m", "property": "electronic permittivity and Born charges", "method": {"name": "HSE06 perturbation theory, with the ions held, on the structure from r²SCAN+rVV10", "program": "dft", "known_error": "In our tests of HSE06 on 19 crystals without moments, the electronic permittivity was typically 2% from the measured one, and at worst 35% too low."}, "notes": ["The structure's stability wasn't tested in HSE06.", "The remaining notes are on the crystal's structure and ground state.", "Without spin–orbit coupling, a narrow gap in r²SCAN+rVV10 of a compound of Sb, Te, Hg or Tl can be too wide as well as too narrow.", "With spin–orbit coupling a gap in r²SCAN+rVV10 is usually too narrow, so it needn't be nearer the real one than the gap without."], "caution": "Some of these results are doubtful; see the notes after them.", "values": {"electronic_permittivity": null, "refractive_index": null, "principal_refractive_indices": null, "birefringence": null, "reflectance_below_the_gap": null, "electronic_polarisability_Å3_per_formula_unit": null, "electronic_permittivity_tensor": null, "born_charges_e": null}, "structure": {"cell": {"a": 4.337, "c": 41.917}, "sites": [["Sn", "3a", 0, 0, 0], ["Sb", "6c", 0, 0, 0.4254], ["Te", "6c", 0, 0, 0.1317], ["Te", "6c", 0, 0, 0.2884]], "relaxed_in": "r²SCAN+rVV10", "starting_structure": "a calculated one from the Materials Project"}, "ground_state": {"method": "r²SCAN+rVV10", "program": "dft", "energy_above_hull_meV_per_atom": 1, "magnetic_order": "none"}, "notes_on_the_results": {"notes": ["The numbers that follow are only as calculated, and are too unsure to count as results. The response to a field didn't converge with the k-points of our usual mesh, nor with those of a finer one.", "Electronic permittivity ε∞, with the ions held: 35.09 in the plane of a and b and 21.91 along c, with a mean of 30.70. Well below the gap and above the vibrations, the mean gives a refractive index of 5.541, and the birefringence is 1.243, with the lower index for a field along c.", "Born charges in e, as means over directions: Sn +6.38 (principal values +5.02, +7.06 and +7.06), Sb +8.02 (principal values +3.79, +10.13 and +10.13), Te1 −4.65 (principal values −6.32, −6.32 and −1.32), Te2 −6.56 (principal values −7.35, −7.35 and −4.97).", "Where the gap without exact exchange is narrow or closed, as it is here, HSE06's electronic permittivity can be far off.", "Spin–orbit coupling closes the gap in r²SCAN+rVV10, so these values, which leave it out, may be far off."]}, "run_times": {"this_property": ["HSE06 single point (7 atoms, 49 k-points): 15 s on 16 vCPUs (AMD EPYC).", "HSE06 DFPT permittivity and Born charges with their ground state, 2 runs (7 atoms): 17 min (49 k-points) and 31 min (128 k-points) on 32 vCPUs (AMD EPYC).", "Together these used 25 vCPU-hours."]}}